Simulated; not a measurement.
{"series": "elimination from an adsorbed fragment, as the face changes (reaction: Ge₂H₅* + H* → GeH₂* + GeH₄(g); crystal: Si; cover of the other sites: H)", "what_changes": "the face", "about": "These values are gathered from the members' own records, and the series may have further members that aren't given here. A pair of members is compared in the methods that have both. The methods disagree on it if two put it in opposite orders, each by more than any stated margin, and it's otherwise too close to tell if one is within that margin. Signs are counted likewise. A percentage is null where the mean size is within the margin. Agreement between methods doesn't show that they're right.", "quantities": [{"quantity": "the largest rise on the whole way from the reactants to the products, any desorption included, in eV", "methods_and_checks": ["Plane-wave PAW DFT on slabs in VASP 6.6.1, with no zero-point terms. A learned potential proposed the structures, r²SCAN+rVV10 converged them, and any other method is a single point on those. This sort of step hasn't been checked against measurements. Where 17 of our saddles' energies from the gas were set against experiments, mostly for small molecules on silicon and metals, r²SCAN+rVV10 was off by 0.38 eV on average (70% of their mean size), and too low in 16. On the same structures the error was 0.30 eV (55%) in rev-vdW-DF2, 0.28 eV (51%) in RPBE. These checks, and any counts of repeated searches, are from calculations in our DFT code, another code. On our DFT code's structures for 81 cases, VASP's barriers and energies differed from that code's by a mean 0.016 eV in r²SCAN+rVV10 (1.4% of their mean size), by 0.009 eV or less in HSE06-D3(BJ) and RPBE (under 1%), and by 0.031 eV in rev-vdW-DF2 (3%). In the 38 quickest of 64 cases that were repeated whole, r²SCAN+rVV10's values differed by a median 0.013 eV (1%). But three of those searches ended with another path or site, and had values up to fourfold, or 1.5 eV, apart. RPBE has no dispersion term, so can put a state that dispersion binds, as it does a large adsorbed molecule, far too high. The methods' agreement is therefore also counted without it. A value “on a cluster” is a hybrid's on the slab, corrected to the named method on a cluster that is cut from it, and so isn't independent of that hybrid's."], "members": [{"member": "(001)-2×1, at the two atoms of one dimer (Si–Ge₂H₅ and Si–H)", "note": "Its own record lists a doubt. One of its bonds parts where no saddle was located, so its value may be too low.", "r²SCAN+rVV10": 2.6, "CCSD(T) on a cluster": 2.85, "HSE06-D3(BJ)": 2.6, "rev-vdW-DF2": 2.3, "RPBE": 2.45, "ωB97M-V on a cluster": 2.71}, {"member": "(110), at two bonded surface atoms (Si–Ge₂H₅ and Si–H)", "note": "Its own record lists a doubt. One of its bonds parts where no saddle was located, so its value may be too low.", "r²SCAN+rVV10": 2.75, "CCSD(T) on a cluster": 2.98, "HSE06-D3(BJ)": 2.75, "rev-vdW-DF2": 2.48, "RPBE": 2.66, "ωB97M-V on a cluster": 2.9}], "agreement": {"margin": 0.03, "all methods but CCSD(T) on a cluster and RPBE and ωB97M-V on a cluster": {"on_each_member's_sign": {"agree": 2, "disagree": 0}, "on_each_pair's_order": {"agree": 1, "disagree": 0}}, "all methods": {"on_each_member's_sign": {"agree": 2, "disagree": 0}, "on_each_pair's_order": {"agree": 1, "disagree": 0}}, "HSE06-D3(BJ) against r²SCAN+rVV10": {"on_each_member's_sign": {"agree": 2, "disagree": 0}, "on_each_pair's_order": {"agree": 1, "disagree": 0}, "mean_difference": 0.0, "mean_absolute_difference_as_percent_of_the_mean_size": 0.0, "mean_absolute_difference_in_changes_between_members_as_percent_of_their_mean_size": 0.0}, "rev-vdW-DF2 against r²SCAN+rVV10": {"on_each_member's_sign": {"agree": 2, "disagree": 0}, "on_each_pair's_order": {"agree": 1, "disagree": 0}, "mean_difference": -0.285, "mean_absolute_difference_as_percent_of_the_mean_size": 10.7, "mean_absolute_difference_in_changes_between_members_as_percent_of_their_mean_size": 20.0}, "CCSD(T) on a cluster against r²SCAN+rVV10": {"on_each_member's_sign": {"agree": 2, "disagree": 0}, "on_each_pair's_order": {"agree": 1, "disagree": 0}, "mean_difference": 0.24, "mean_absolute_difference_as_percent_of_the_mean_size": 9.0, "mean_absolute_difference_in_changes_between_members_as_percent_of_their_mean_size": 13.3}, "RPBE against r²SCAN+rVV10": {"on_each_member's_sign": {"agree": 2, "disagree": 0}, "on_each_pair's_order": {"agree": 1, "disagree": 0}, "mean_difference": -0.12, "mean_absolute_difference_as_percent_of_the_mean_size": 4.5, "mean_absolute_difference_in_changes_between_members_as_percent_of_their_mean_size": 40.0}, "ωB97M-V on a cluster against r²SCAN+rVV10": {"on_each_member's_sign": {"agree": 2, "disagree": 0}, "on_each_pair's_order": {"agree": 1, "disagree": 0}, "mean_difference": 0.13, "mean_absolute_difference_as_percent_of_the_mean_size": 4.9, "mean_absolute_difference_in_changes_between_members_as_percent_of_their_mean_size": 26.7}}}, {"quantity": "the reaction energy, in eV", "methods_and_checks": ["Plane-wave PAW DFT on slabs in VASP 6.6.1, with no zero-point terms. A learned potential proposed the structures, r²SCAN+rVV10 converged them, and any other method is a single point on those. This sort of step hasn't been checked against measurements. Where 17 of our saddles' energies from the gas were set against experiments, mostly for small molecules on silicon and metals, r²SCAN+rVV10 was off by 0.38 eV on average (70% of their mean size), and too low in 16. On the same structures the error was 0.30 eV (55%) in rev-vdW-DF2, 0.28 eV (51%) in RPBE. These checks, and any counts of repeated searches, are from calculations in our DFT code, another code. On our DFT code's structures for 81 cases, VASP's barriers and energies differed from that code's by a mean 0.016 eV in r²SCAN+rVV10 (1.4% of their mean size), by 0.009 eV or less in HSE06-D3(BJ) and RPBE (under 1%), and by 0.031 eV in rev-vdW-DF2 (3%). In the 38 quickest of 64 cases that were repeated whole, r²SCAN+rVV10's values differed by a median 0.013 eV (1%). But three of those searches ended with another path or site, and had values up to fourfold, or 1.5 eV, apart. RPBE has no dispersion term, so can put a state that dispersion binds, as it does a large adsorbed molecule, far too high. The methods' agreement is therefore also counted without it. A value “on a cluster” is a hybrid's on the slab, corrected to the named method on a cluster that is cut from it, and so isn't independent of that hybrid's."], "members": [{"member": "(001)-2×1, at the two atoms of one dimer (Si–Ge₂H₅ and Si–H)", "note": "Its own record lists a doubt.", "r²SCAN+rVV10": 1.56, "HSE06-D3(BJ)": 1.66, "rev-vdW-DF2": 1.5, "RPBE": 1.22}, {"member": "(110), at two bonded surface atoms (Si–Ge₂H₅ and Si–H)", "note": "Its own record lists a doubt.", "r²SCAN+rVV10": 1.87, "CCSD(T) on a cluster": 1.98, "HSE06-D3(BJ)": 1.98, "rev-vdW-DF2": 1.79, "RPBE": 1.4, "ωB97M-V on a cluster": 2.0}], "agreement": {"margin": 0.03, "all methods but RPBE and CCSD(T) on a cluster and ωB97M-V on a cluster": {"on_each_member's_sign": {"agree": 2, "disagree": 0}, "on_each_pair's_order": {"agree": 1, "disagree": 0}}, "all methods": {"on_each_member's_sign": {"agree": 2, "disagree": 0}, "on_each_pair's_order": {"agree": 1, "disagree": 0}}, "HSE06-D3(BJ) against r²SCAN+rVV10": {"on_each_member's_sign": {"agree": 2, "disagree": 0}, "on_each_pair's_order": {"agree": 1, "disagree": 0}, "mean_difference": 0.105, "mean_absolute_difference_as_percent_of_the_mean_size": 6.1, "mean_absolute_difference_in_changes_between_members_as_percent_of_their_mean_size": 3.2}, "rev-vdW-DF2 against r²SCAN+rVV10": {"on_each_member's_sign": {"agree": 2, "disagree": 0}, "on_each_pair's_order": {"agree": 1, "disagree": 0}, "mean_difference": -0.07, "mean_absolute_difference_as_percent_of_the_mean_size": 4.1, "mean_absolute_difference_in_changes_between_members_as_percent_of_their_mean_size": 6.5}, "RPBE against r²SCAN+rVV10": {"on_each_member's_sign": {"agree": 2, "disagree": 0}, "on_each_pair's_order": {"agree": 1, "disagree": 0}, "mean_difference": -0.405, "mean_absolute_difference_as_percent_of_the_mean_size": 23.6, "mean_absolute_difference_in_changes_between_members_as_percent_of_their_mean_size": 41.9}}}]}